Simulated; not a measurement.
{"formula": "Ag2V4O11", "space_group": "C2/m", "property": "point defect", "of": {"defect": "interstitial H"}, "method": {"name": "HSE06 supercell at one k-point, with the atoms held where r²SCAN left them after a search in PBEsol, and corrected for its size", "program": "VASP 6.6.1, with our DFT code for the band gap and the permittivities, and pydefect 0.10.1 for the correction", "known_error": "Hydrogen's levels were 0.09 eV from measured ones on average in eight semiconductors."}, "notes": ["Charges from +1 to −1 were calculated, in a supercell of 102 atoms whose images lie 10.1 Å apart. There, at one mean-value k-point, away from Γ, VASP relaxed twelve defect structures with PBEsol, and then, with r²SCAN, the best at each charge that the defect held. A relaxation stops, often at its first step in the second functional, once it is predicted to gain under 4 meV more in the first or 8 meV in the second, and that gain is counted. One that runs out of steps may have up to 50 meV left. The size correction (after Kumagai and Oba) uses a static permittivity of 10 to 51 by axis.", "Only its likeliest places were calculated, so a lower one may have been missed. Only the nearest neighbours are listed, so longer bonds may be left out.", "A shallow level's depth isn't the hybrid's own, since the model takes its mass and permittivity from the study in r²SCAN.", "The remaining notes are on the crystal's structure and ground state.", "r²SCAN puts Cu's and Ag's filled d levels too high, so such a compound's gap is typically 0.8 to 1.5 eV too narrow, and can close."], "caution": "Some of these results are doubtful; see the notes after them.", "values": {"host_band_gap_eV": 1.9, "stable_charges": [1, 0], "transition_levels": [{"charges": "+1/0", "above_valence_band_eV": 1.87, "below_conduction_band_eV": 0.03, "kind": "shallow donor"}]}, "structure": {"cell": {"a": 15.271, "b": 3.542, "c": 9.449, "beta": 127.24}, "sites": [["Ag", "4i", 0.1172, 0, 0.7261], ["V", "4i", 0.1461, 0, 0.15], ["V", "4i", 0.3663, 0, 0.5776], ["O", "2a", 0, 0, 0], ["O", "4i", 0.1652, 0, 0.4092], ["O", "4i", 0.1782, 0, 0.0172], ["O", "4i", 0.3187, 0, 0.3584], ["O", "4i", 0.3465, 0, 0.7819], ["O", "4i", 0.5005, 0, 0.3119]], "relaxed_in": "r²SCAN", "starting_structure": "a measured one from the Crystallography Open Database"}, "ground_state": {"method": "r²SCAN", "program": "our DFT code", "energy_above_hull_meV_per_atom": 4, "magnetic_order": "none"}, "notes_on_the_results": {"notes": ["VASP then ran HSE06 on two of the defect's structures and on the perfect cell, with the atoms held. Those are the states that were stable in r²SCAN or might become so, and the hybrid hasn't tested any other charge. The valence-band top is the perfect cell's highest level, moved by r²SCAN's step from its k-point to the true top, and the gap of 1.9 eV is HSE06's by our DFT code.", "As the Fermi level rises through the gap, the defect's charge goes from +1 to 0. (+1/0) is shallow: no deeper state of its electron was found, and a hydrogen-like model with a calculated band mass of 1.5 free-electron masses binds it by roughly 0.027 eV. No negative state was found to be stable in the gap.", "Counting from the valence-band top, the study from r²SCAN's energies, in the same gap, has (+1/0) shallow, about 0.027 eV from the conduction-band bottom by a hydrogen-like model.", "At a charge of +1, it has 1 O at 0.97 Å.", "In HSE06 some of the charge is in a band at a charge of 0, so that state is left out.", "At a charge of +1, HSE06 leaves a force of 1.0 eV/Å, net of any in the perfect cell, on an atom, so that state might gain up to some tenths of an eV by relaxing.", "These further numbers aren't settled. A state at a charge of 0 isn't counted, since some of the charge is in a band. If it is counted, then by HSE06's own states, at +1 and 0, (+1/0) lies 0.30 eV below the conduction-band bottom. The energy of so spread an electron depends on the cell. At its one k-point, the perfect crystal's lowest empty level lies 0.00 eV above the conduction-band bottom, and the electron gains up to 0.11 eV by exchange with itself."]}, "run_times": {"this_property": ["Our DFT code, r²SCAN single point (17 atoms, 48 k-points): 9 s on 4 vCPUs (AMD EPYC).", "Our DFT code, HSE06 single point with band energies (17 atoms, 81 k-points, bands at 8 k-points): 3.9 min on 16 vCPUs (AMD EPYC).", "Our DFT code, r²SCAN single point with band energies (17 atoms, 108 k-points, bands at 4 k-points): 21 s on 4 vCPUs (AMD EPYC).", "Our DFT code, r²SCAN DFPT Γ-point phonons, permittivity and Born charges with their ground state (17 atoms, 120 k-points, further k-points of its own for the field's response): 73 s on 16 vCPUs (AMD EPYC).", "pydefect, finite-size charge corrections, 13 runs: 2 to 4 s each on 4 vCPUs, summing to 38 s.", "Its runs, timed or not, include those on the perfect crystal, and the semilocal search for the defect's structures."]}}